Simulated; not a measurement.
{"formula": "V12Co3Ni", "space_group": "Pmmm", "property": "optical response and colour of a metal", "method": {"name": "r²SCAN", "program": "dft", "known_error": "In our tests on 21 metals, its reflectance near 633 nm missed the measured one by 4 percentage points in the median, but by 19 to 28 in copper, TiN and AuAl₂, and in an earlier test by 38 in VN."}, "notes": ["The spectrum is that of independent particles, without local fields or spin–orbit coupling. The free electrons' damping isn't calculated, but taken as 0.1 eV. The transitions between bands are smeared by 0.1 eV, and their lifetimes, which would smooth peaks and dips, are left out.", "A reflectance is a flat surface's at normal incidence, and the colour is that of its mirror reflection in daylight. They and ε are means over polarisations. The film is free-standing and has that mean ε, and the sunlight is AM1.5G. The sphere is far smaller than the wavelength, and a value for a range is a mean over photon energy.", "The lowest plasmon is taken as the first energy at which ε₁ rises through zero with an ε₂ under 2, or under 5 if that zero is sharp. The strongest peak of energy loss can lie far higher. Over 8 eV ε₁ often grazes zero, so the plasmon can be many eV wide, and another zero could have counted. Its energy hasn't been tested against measurement.", "The remaining notes are on the crystal's structure and ground state.", "r²SCAN puts the magnetic metals Cr, Fe and Co too low in energy beside many of their compounds, so one that has been made can seem unstable, most of all where that element is among its competing phases."], "values": {"unscreened_plasma_energy_of_free_electrons_eV": 2.8, "least_unscreened_plasma_energy_over_polarisations_eV": 2.71, "polarisation_of_plasmon_and_onset": "none, as they are those of the mean ε", "lowest_plasmon_eV": 11.67, "interband_onset_eV": null, "reflectance_percent": {"450 nm": 63, "550 nm": 72, "633 nm": 70, "650 nm": 71}, "permittivity_at_633_nm": {"ε1": -13, "ε2": 42}, "interband_ε2": {"0.5 eV": 112, "0.75 eV": 78, "1 eV": 66, "1.25 eV": 63, "1.5 eV": 61, "2 eV": 41, "3 eV": 18, "5 eV": 10}, "plasmonic_quality_−ε1/ε2_at_633_nm": 0.32, "colour_CIELAB": {"L*": 87, "a*": -2, "b*": 6, "C*": 6}, "sunlight_absorbed_by_an_opaque_piece_percent": 31, "daylight_through_a_10_nm_film_percent": 11, "width_of_hyperbolic_range_eV": 0.0, "absorption_of_a_small_sphere_in_water_um2_per_um3": {"400 to 700 nm": 9.9, "700 to 1350 nm": 2.3}, "mean_interband_ε2_from_800_to_2500_nm": 72}, "structure": {"cell": {"a": 4.62, "b": 4.621, "c": 9.238}, "sites": [["V", "2m", 0, 0.2502, 0], ["V", "2n", 0, 0.2487, 0.5], ["V", "2s", 0.5, 0, 0.1248], ["V", "2s", 0.5, 0, 0.3744], ["V", "4x", 0.2496, 0.5, 0.2484], ["Co", "1f", 0.5, 0.5, 0], ["Co", "2q", 0, 0, 0.2505], ["Ni", "1h", 0.5, 0.5, 0.5]], "relaxed_in": "r²SCAN", "starting_structure": "a guess, made by putting other elements into another crystal's structure, and relaxing or resizing it with learned potentials"}, "ground_state": {"method": "r²SCAN", "program": "dft", "energy_above_hull_meV_per_atom": 2, "magnetic_order": "none"}, "notes_on_the_results": {"notes": ["The free electrons' plasma energy is 2.80 eV (2.9 along a, 2.8 along b and 2.7 along c). The mean ε₁ first rises through zero at 0.28 eV, but with an ε₂ of 204 that is too damped to count as a plasmon. The lowest zero that is sharp, or has little loss, is the plasmon at 11.67 eV.", "Up to 8 eV, the mean ε₂ of the transitions between bands has a local peak of 5.0 at 7.4 eV. It is already over 1 at 0.3 eV, the lowest energy that is looked at, so no onset is given. A clear window, in which it stays under 1 just above the plasmon, is looked for only where the plasmon lies under 5 eV.", "The absorption of a small sphere of it in water has no strong, clear peak between 0.5 and 5 eV, but rises to 46 μm² per μm³ by 5 eV. The sphere's plasmon needs ε₁ near −3.5 and a small ε₂.", "From 0.3 eV, the lowest energy that is looked at, to 0.45 eV, ε₁ is negative for one polarisation and positive for another. But to count as hyperbolic it has to be larger in size than ε₂ in both, and no such range is 0.05 eV wide. Within that stretch it comes nearest at 0.32 eV, where ε is 12 + 177i along a, 1.8 + 188i along b and −6.5 + 190i along c."]}, "run_times": {"this_property": ["r²SCAN single point with independent-particle optics (16 atoms, 294 k-points, 147-point k-mesh for the optics, 258 bands, k·p interpolation between the k-points): 3.9 min on 4 vCPUs (Intel Xeon)."]}}